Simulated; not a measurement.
{"formula": "Na3AuCl6", "space_group": "P2_1/c", "property": "relaxed structure and formation energy", "method": {"name": "r²SCAN+rVV10", "program": "dft"}, "notes": ["A learned potential took the relaxation's first steps, and DFT finished it. No distortion of lower symmetry was looked for, except any that an order of spins or orbitals brings, so the crystal may be unstable against one.", "The values with spin–orbit coupling rest on a further run, with no atom moved. All the others leave it out.", "The hull is built from a list of measured and predicted phases of these elements, in the same method. Most of those were relaxed by a learned potential and then loosely by DFT, which in a few left the potential's cell as it was.", "In our tests the cohesive energies of 22 transition metals missed by 0.4 eV per atom on average, and a compound carries its elements' errors in proportion.", "A label such as Na1 counts that element's sites, in the structure's order.", "The formation energy is relative to bcc Na, fcc Au and Cl₂ molecules.", "In our tests on compounds of Rh, Ir, Pd, Pt or Au with oxygen or a halogen, the gap in r²SCAN+rVV10 was typically 30 to 50% narrower than HSE06's, which may itself be too wide."], "values": {"formation_energy_eV_per_atom": -1.455, "energy_above_hull_meV_per_atom": 44, "cohesive_energy_eV_per_atom": 2.96, "band_gap_eV": 1.79, "gap_is_direct": false, "least_direct_gap_eV": 1.8, "density_g_per_cm3": 3.33, "volume_Å3_per_atom": 23.89, "magnetic_order": "none", "formation_energy_with_spin_orbit_eV_per_atom": -1.46, "band_gap_with_spin_orbit_eV": 1.81, "least_direct_gap_with_spin_orbit_eV": 1.83, "dimensions_of_bonding": 3, "is_polar": false, "nearest_neighbours_Å": {"Au–Cl": 2.3, "Na–Cl": 2.73}, "neighbours": {"Na1": "6 Cl (2 at 2.73, 2 at 2.86 and 2 at 2.89 Å) [NaCl₆ octahedron, angles 75 to 105°]", "Na2": "6 Cl at 2.75 to 3.03 Å", "Au": "6 Cl (2 at 2.30, 2 at 2.31 and 2 at 3.27 Å) [AuCl₄ square]", "Cl1": "4 Na (1 at 2.73, 1 at 2.75 and 2 at 2.76 Å)", "Cl2": "2 Au at 2.30 and 3.27 Å and 2 Na at 2.89 and 2.91 Å", "Cl3": "1 Au at 2.31 Å and 3 Na (1 at 2.86, 1 at 2.89 and 1 at 3.03 Å)"}, "lowest_mixture_of_other_formulas": [{"formula": "NaAuCl4", "space_group": "P2_1/c", "share_of_atoms": 0.6, "formation_energy_eV_per_atom": -1.067, "structure_is_from": "Alexandria"}, {"formula": "NaCl", "space_group": "Fm-3m", "share_of_atoms": 0.4, "formation_energy_eV_per_atom": -2.147, "structure_is_from": "the Materials Project"}], "energy_above_that_mixture_meV_per_atom": 44}, "structure": {"cell": {"a": 4.265, "b": 7.908, "c": 14.461, "beta": 101.63}, "sites": [["Na", "2a", 0, 0, 0], ["Na", "4e", 0.3626, 0.2196, 0.7439], ["Au", "2d", 0.5, 0, 0.5], ["Cl", "4e", 0.0907, 0.5313, 0.6917], ["Cl", "4e", 0.2295, 0.567, 0.1177], ["Cl", "4e", 0.4584, 0.7247, 0.446]], "relaxed_in": "r²SCAN+rVV10", "before_relaxation": {"source": "a calculated one from the Alexandria database", "space_group": "P2_1/c", "cell": {"a": 4.479, "b": 7.966, "c": 14.842, "beta": 100.76}, "sites": [["Na", "2a", 0, 0, 0], ["Na", "4e", 0.3526, 0.2102, 0.7467], ["Au", "2d", 0.5, 0, 0.5], ["Cl", "4e", 0.1009, 0.5276, 0.6911], ["Cl", "4e", 0.2433, 0.5742, 0.1165], ["Cl", "4e", 0.4667, 0.7251, 0.4453]]}}, "notes_on_the_results": {"notes": ["Through its 6 Cl, Na1 shares edges with 4 Na, and corners with 6 Na (Na–Cl–Na 109 to 130°) and 4 Au. Through its 6 Cl, Na2 shares edges with 3 Na and 1 Au, and corners with 7 Na (Na–Cl–Na 101 to 133°) and 3 Au. Through its 6 Cl, Au shares edges with 2 Na and 2 Au, and corners with 10 Na.", "Another structure of this formula, one from the Materials Project in space group Fm-3m, lies 217 meV per atom above the crystal.", "No moments survive from a start with parallel spins.", "The band gap is indirect, from Γ to the zone-boundary point k = (0.5, 0, 0). The least direct gap lies at Γ. Here k is in the reciprocal axes of the conventional cell."], "on_the_method": {"known_error": "On compounds with a large volume per atom in our tests, it missed measured formation enthalpies by 0.06 eV per atom and volumes by 1.7% on average. Its competing phases and elements may have used any of our builds. Put on one zero, their energies agreed within 0.13 meV per atom in nine of ten, but about one magnetic run in fifty ended in another state."}}, "run_times": {"relaxation_and_ground_state": ["The learned potential PET-MAD, first guess at the structure, which DFT may not use (20 atoms): 17 s on 4 vCPUs (AMD EPYC).", "r²SCAN+rVV10 single point, 2 runs (20 atoms): 13 s (84 k-points) and 14 s (24 k-points, spin-polarised) on 16 vCPUs (Intel Xeon).", "r²SCAN+rVV10 single point (20 atoms, 16 k-points): 22 s on 4 vCPUs (Intel Xeon).", "r²SCAN+rVV10 relaxation (20 atoms, 24 k-points, 6 steps): 13 s on 16 vCPUs (Intel Xeon).", "r²SCAN+rVV10 single point with band energies, 2 runs (20 atoms, 24 k-points): 11 s (bands at 33 k-points) and 15 s (bands at 59 k-points) on 16 vCPUs (Intel Xeon).", "r²SCAN+rVV10+SOC single point with band energies (20 atoms, 16 k-points, bands at 14 k-points): 16 s on 16 vCPUs (Intel Xeon).", "Together these used 24 vCPU-minutes."]}}